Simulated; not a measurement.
{"formula": "MgTiRuRh", "space_group": "F-43m", "property": "orbital make-up of the electronic states", "method": {"name": "r²SCAN, with Löwdin's projections of the states", "program": "our DFT code", "known_error": "In our tests on 61 crystals, our DFT code and VASP agreed within 0.05 eV on a centre and 1 point on a share nine times in ten, but another choice of orbitals often changes a share by 10 to 60% of itself, and typically moves a centre by 0.1 eV, or by 0.3 for an early metal's d and 0.7 for a metal's p."}, "notes": ["Our DFT code projects the states on free atoms' orbitals, made orthogonal by Löwdin's method, and our own script averages over energy, so counts and shares are approximate.", "A shell's centre is the mean energy of the middle 80% of its filled states, over all its element's atoms, and its marks are the means around their 10% and 90% points. Its count includes its share of the bonds, so a formally empty shell has one too.", "Energies are from the Fermi level, and states are counted down to −12 eV, or −17 for Ti 3d. A shell may have gaps between its marks, so its centre is a mean and needn't be a level. Weight in a distant band can pull a mark far out, and the centre too.", "Densities of states are of both spins, and are converged to about 5%, except beside narrow peaks and in dips. Those at the Fermi level are averaged over about 0.1 eV, so beside a steep edge they take in its tail.", "The rest of the states lies in shells that aren't named, such as most elements' outer s, or in no orbital, as between the atoms. Most metals' empty p shells aren't projected on, so their neighbours' counts and shares take in part of that weight."], "values": {"filled_shells": {"Ti 3d": {"electrons_per_atom": 2.7, "centre_eV": -2.18, "lower_mark_eV": -4.0, "upper_mark_eV": -0.5}, "Ru 4d": {"electrons_per_atom": 7.7, "centre_eV": -1.87, "lower_mark_eV": -3.7, "upper_mark_eV": -0.6}, "Rh 4d": {"electrons_per_atom": 8.5, "centre_eV": -2.61, "lower_mark_eV": -3.9, "upper_mark_eV": -0.9}}, "states_at_the_fermi_level_per_eV_per_atom": 0.61, "mean_states_per_eV_per_atom_in_ranges_from_the_fermi_level": {"−1.5 to 0 eV": 1.22, "−0.3 to 0 eV": 0.68, "0 to 0.3 eV": 0.51, "0 to 1.5 eV": 0.32}, "shares_at_the_fermi_level_percent": {"Ti 3d": 32, "Ru 4d": 23, "Rh 4d": 14, "the rest": 30}, "states_at_the_fermi_level_per_eV_per_atom_of_its_element": {"Ti 3d": 0.79, "Ru 4d": 0.57, "Rh 4d": 0.35}}, "structure": {"cell": {"a": 6.141}, "sites": [["Mg", "4a", 0, 0, 0], ["Ti", "4b", 0.5, 0.5, 0.5], ["Ru", "4c", 0.25, 0.25, 0.25], ["Rh", "4d", 0.75, 0.75, 0.75]], "relaxed_in": "r²SCAN", "starting_structure": "a calculated one from the Alexandria database"}, "ground_state": {"method": "r²SCAN", "program": "our DFT code", "energy_above_hull_meV_per_atom": 85, "magnetic_order": "none"}, "notes_on_the_results": {"notes": ["Within 1.5 eV of the Fermi level the density of states, per eV and atom and averaged over about 0.1 eV, is highest (2.25) at −1.20 eV. It stays above half of that from −1.58 to −0.88 eV, which reaches beyond those 1.5 eV. Within 1.5 eV of the Fermi level it is lowest (0.044) at +0.85 eV."]}, "run_times": {"this_property": ["Our DFT code, r²SCAN single point with density of states (4 atoms, 10×10×10 k-mesh, 19×19×19 k-mesh for the density of states): 19 s on 4 vCPUs (AMD EPYC)."]}}